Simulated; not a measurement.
{"formula": "LaAgP4O12", "space_group": "P2_1/c", "property": "electric field gradients and quadrupole couplings", "method": {"name": "r²SCAN", "program": "dft", "known_error": "In our tests on 74 crystals, 83 quadrupole couplings of various elements lay typically 10% from the measured ones, and within 25% four times in five, though small ones can be far off."}, "notes": ["The gradients are for atoms at rest. Vzz is the tensor's principal value of largest size. A coupling is the size of eQVzz/h, for the isotope's tabulated quadrupole moment Q (Stone, IAEA, INDC(NDS)-0833, 2021). A site's number counts its element's sites in the structure's order.", "The remaining notes are on the crystal's structure and ground state.", "r²SCAN puts Cu's and Ag's filled d levels too high, so such a compound's gap is typically 0.8 to 1.5 eV too narrow, and can close."], "caution": "Some of these results are doubtful; see the notes after them.", "structure": {"cell": {"a": 7.307, "b": 13.232, "c": 12.416, "beta": 125.55}, "sites": [["Ag", "4e", 0.0675, 0.2241, 0.068], ["La", "4e", 0.4619, 0.2155, 0.9758], ["P", "4e", 0.0074, 0.5977, 0.2554], ["P", "4e", 0.119, 0.6139, 0.7367], ["P", "4e", 0.338, 0.6273, 0.1937], ["P", "4e", 0.4278, 0.0875, 0.696], ["O", "4e", 0.0808, 0.5146, 0.7931], ["O", "4e", 0.0869, 0.1411, 0.8962], ["O", "4e", 0.0964, 0.6202, 0.1671], ["O", "4e", 0.1919, 0.6017, 0.4], ["O", "4e", 0.1934, 0.1639, 0.2937], ["O", "4e", 0.2133, 0.6906, 0.8438], ["O", "4e", 0.3037, 0.579, 0.714], ["O", "4e", 0.3183, 0.7102, 0.1058], ["O", "4e", 0.3454, 0.1582, 0.5828], ["O", "4e", 0.3521, 0.5235, 0.1329], ["O", "4e", 0.3592, 0.1063, 0.7861], ["O", "4e", 0.4811, 0.1324, 0.1618]], "relaxed_in": "r²SCAN", "starting_structure": "a measured one from the Crystallography Open Database"}, "values": {"sites": {"Ag": {"Vzz_1e21_V_per_m2": 3.97, "asymmetry": 0.35}, "La": {"Vzz_1e21_V_per_m2": 9.17, "asymmetry": 0.85, "Vzz_axis": "at 71° to its shortest bond (to O)", "isotope": "139La", "quadrupole_coupling_size_MHz": 45.7, "highest_NQR_line_MHz": 9.03}, "P1": {"Vzz_1e21_V_per_m2": -6.87, "asymmetry": 0.48}, "P2": {"Vzz_1e21_V_per_m2": -6.92, "asymmetry": 0.69}, "P3": {"Vzz_1e21_V_per_m2": -7.11, "asymmetry": 0.62}, "P4": {"Vzz_1e21_V_per_m2": -6.98, "asymmetry": 0.58}, "O1": {"Vzz_1e21_V_per_m2": 14.0, "asymmetry": 0.36, "isotope": "17O", "quadrupole_coupling_size_MHz": 8.67, "highest_NQR_line_MHz": 2.54}, "O2": {"Vzz_1e21_V_per_m2": 8.4, "asymmetry": 0.32, "isotope": "17O", "quadrupole_coupling_size_MHz": 5.2, "highest_NQR_line_MHz": 1.53}, "O3": {"Vzz_1e21_V_per_m2": 13.9, "asymmetry": 0.31, "isotope": "17O", "quadrupole_coupling_size_MHz": 8.59, "highest_NQR_line_MHz": 2.53}, "O4": {"Vzz_1e21_V_per_m2": 8.17, "asymmetry": 0.18, "isotope": "17O", "quadrupole_coupling_size_MHz": 5.06, "highest_NQR_line_MHz": 1.51}, "O5": {"Vzz_1e21_V_per_m2": 8.4, "asymmetry": 0.3, "isotope": "17O", "quadrupole_coupling_size_MHz": 5.2, "highest_NQR_line_MHz": 1.53}, "O6": {"Vzz_1e21_V_per_m2": 8.38, "asymmetry": 0.14, "isotope": "17O", "quadrupole_coupling_size_MHz": 5.19, "highest_NQR_line_MHz": 1.55}, "O7": {"Vzz_1e21_V_per_m2": 13.5, "asymmetry": 0.36, "isotope": "17O", "quadrupole_coupling_size_MHz": 8.36, "highest_NQR_line_MHz": 2.45}, "O8": {"Vzz_1e21_V_per_m2": 8.53, "asymmetry": 0.3, "isotope": "17O", "quadrupole_coupling_size_MHz": 5.28, "highest_NQR_line_MHz": 1.56}, "O9": {"Vzz_1e21_V_per_m2": 8.49, "asymmetry": 0.31, "isotope": "17O", "quadrupole_coupling_size_MHz": 5.26, "highest_NQR_line_MHz": 1.55}, "O10": {"Vzz_1e21_V_per_m2": 13.5, "asymmetry": 0.37, "isotope": "17O", "quadrupole_coupling_size_MHz": 8.33, "highest_NQR_line_MHz": 2.44}, "O11": {"Vzz_1e21_V_per_m2": 8.31, "asymmetry": 0.04, "isotope": "17O", "quadrupole_coupling_size_MHz": 5.15, "highest_NQR_line_MHz": 1.54}, "O12": {"Vzz_1e21_V_per_m2": 8.04, "asymmetry": 0.2, "isotope": "17O", "quadrupole_coupling_size_MHz": 4.97, "highest_NQR_line_MHz": 1.48}}}, "ground_state": {"method": "r²SCAN", "program": "dft", "energy_above_hull_meV_per_atom": 0, "magnetic_order": "none"}, "notes_on_the_results": {"notes": ["Where the asymmetry is near 1, Vzz's sign and axis say little."]}, "run_times": {"this_property": ["r²SCAN single point with electric field gradients (72 atoms, 40 k-points): 42 s on 16 vCPUs (AMD EPYC)."]}}